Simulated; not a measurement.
{"formula": "SnOF2", "space_group": "P2_1", "property": "orbital make-up of the electronic states", "method": {"name": "r²SCAN, with Löwdin's projections of the states", "program": "our DFT code", "known_error": "In our tests on 61 crystals, our DFT code and VASP agreed within 0.05 eV on a centre and 1 point on a share nine times in ten, but another choice of orbitals often changes a share by 10 to 60% of itself, and typically moves a centre by 0.1 eV, or by 0.3 for an early metal's d and 0.7 for a metal's p."}, "notes": ["Our DFT code projects the states on free atoms' orbitals, made orthogonal by Löwdin's method, and our own script averages over energy, so counts and shares are approximate.", "A shell's centre is the mean energy of the middle 80% of its filled states, over all its element's atoms, and its marks are the means around their 10% and 90% points. Its count includes its share of the bonds, so a formally empty shell has one too.", "What a shell has below the lowest energy that is counted, as in the 2s bands of N, O and F, is left out, so its count can be short.", "Energies are from the valence-band top, and states are counted down to −12 eV, or −17 for Sn 5s. A shell may have gaps between its marks, so its centre is a mean and needn't be a level. Weight in a distant band can pull a mark far out, and the centre too.", "The shares of the highest filled and the lowest empty state are means over any states that are degenerate with them. Those within 0.3 eV can differ, since a flatter band nearby can outweigh that state.", "The rest of the states lies in shells that aren't named, such as most elements' outer s, or in no orbital, as between the atoms.", "These states are calculated without spin–orbit coupling, which would split Sn 5p.", "The remaining notes are on the crystal's structure and ground state.", "The gap of an oxide of Zn, Cd, In or tetravalent Sn in r²SCAN is often half the real one."], "values": {"filled_shells": {"Sn 5s": {"electrons_per_atom": 0.6, "centre_eV": -6.81, "lower_mark_eV": -9.6, "upper_mark_eV": -3.5}, "Sn 5p": {"electrons_per_atom": 0.8, "centre_eV": -4.21, "lower_mark_eV": -6.3, "upper_mark_eV": -1.4}, "O 2p": {"electrons_per_atom": 5.0, "centre_eV": -1.64, "lower_mark_eV": -5.1, "upper_mark_eV": -0.2}, "F 2p": {"electrons_per_atom": 5.6, "centre_eV": -3.47, "lower_mark_eV": -6.1, "upper_mark_eV": -1.6}}, "shares_within_0.3_eV_of_the_valence_band_top_percent": {"O 2p": 88, "F 2p": 8, "Sn 5p": 2, "the rest": 2}, "shares_within_0.3_eV_of_the_conduction_band_bottom_percent": {"Sn 5s": 60, "O 2p": 10, "F 2p": 9, "Sn 5p": 3, "the rest": 17}, "shares_of_the_highest_filled_state_percent": {"O 2p": 86, "F 2p": 11, "Sn 5p": 1, "the rest": 2}, "shares_of_the_lowest_empty_state_percent": {"Sn 5s": 63, "O 2p": 9, "F 2p": 8, "Sn 5p": 2, "the rest": 18}}, "structure": {"cell": {"a": 4.975, "b": 7.377, "c": 5.576, "beta": 101.3}, "sites": [["Sn", "2a", -0.0046, 0, 0.1776], ["Sn", "2a", 0.4702, 0.2118, 0.5755], ["O", "2a", 0.2015, 0.282, 0.7665], ["O", "2a", 0.3336, 0.9536, 0.4592], ["F", "2a", 0.2017, 0.2485, 0.2446], ["F", "2a", 0.2265, 0.6347, 0.6085], ["F", "2a", 0.2335, 0.9333, 0.9603], ["F", "2a", 0.2707, 0.6013, 0.1252]], "relaxed_in": "r²SCAN", "starting_structure": "a calculated one from the Open Quantum Materials Database"}, "ground_state": {"method": "r²SCAN", "program": "our DFT code", "energy_above_hull_meV_per_atom": 111, "magnetic_order": "none"}, "run_times": {"this_property": ["Our DFT code, r²SCAN single point with density of states (16 atoms, 100 k-points, 960-point k-mesh for the density of states): 57 s on 16 vCPUs (AMD EPYC)."]}}